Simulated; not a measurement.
{"formula": "La2Fe2Ge2N", "space_group": "C2/m", "property": "altermagnetism and spin splitting", "method": {"name": "r²SCAN", "program": "dft", "known_error": "Its classing of a given order agreed with a second analysis for all 137 antiferromagnets in our tests, so it is as sure as the calculated order and structure."}, "notes": ["In the calculated order, spins are opposed in half of the Fe–Fe pairs at 2.99 Å and in all at 3.71 Å. The real crystal's pattern can be another.", "The remaining notes are on the crystal's structure and ground state.", "r²SCAN can give a metal moments that are too large, or that the real one lacks, and can choose the wrong order."], "caution": "The crystal's structure or ground state is in some doubt; see the notes after the results.", "structure": {"cell": {"a": 11.292, "b": 4.03, "c": 7.212, "beta": 125.92}, "sites": [["La", "4i", 0.4468, 0, 0.7105], ["Fe", "4i", 0.1871, 0, 0.0728], ["Ge", "4i", 0.1759, 0, 0.7189], ["N", "2a", 0, 0, 0]], "relaxed_in": "r²SCAN", "starting_structure": "a calculated one, made by putting other elements into a structure from the Materials Project or the Crystallography Open Database and relaxing it with the learned potential PET-OMat"}, "values": {"is_altermagnet": false, "largest_spin_moment_within_a_sphere_μB": 2.45}, "ground_state": {"method": "r²SCAN", "program": "dft", "energy_above_hull_meV_per_atom": 4, "magnetic_order": "antiferromagnetic"}, "notes_on_the_results": {"notes": ["It isn't an altermagnet, since a translation takes one spin's atoms to the other's, which makes the two spins' bands the same at every k-point. None of the orders that were searched is one.", "The remaining notes are on the crystal's structure and ground state.", "In its magnetic order, a distortion shifts atoms by up to 0.03 Å, which is averaged out in the structure that is given."]}}